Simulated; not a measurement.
{"formula": "BaSnS3", "space_group": "Cmcm", "property": "relaxed structure and formation energy", "method": {"name": "r²SCAN+rVV10", "program": "dft"}, "notes": ["A learned potential took the relaxation's first steps, and DFT finished it. No distortion of lower symmetry was looked for, except any that an order of spins or orbitals brings, so the crystal may be unstable against one.", "The values with spin–orbit coupling rest on a further run, with no atom moved. All the others leave it out.", "The hull is built from a list of measured and predicted phases of these elements, in the same method. Most of those were relaxed by a learned potential and then loosely by DFT, which in a few left the potential's cell as it was.", "A label such as S1 counts that element's sites, in the structure's order.", "The formation energy is relative to bcc Ba, grey Sn and orthorhombic S₈."], "caution": "Some of these results are doubtful; see the notes after them.", "values": {"formation_energy_eV_per_atom": -1.293, "energy_above_hull_meV_per_atom": 80, "cohesive_energy_eV_per_atom": 4.28, "band_gap_eV": 0.36, "gap_is_direct": true, "least_direct_gap_eV": 0.36, "density_g_per_cm3": 4.79, "volume_Å3_per_atom": 24.41, "magnetic_order": "none", "formation_energy_with_spin_orbit_eV_per_atom": -1.289, "band_gap_with_spin_orbit_eV": 0.35, "least_direct_gap_with_spin_orbit_eV": 0.35, "dimensions_of_bonding": 3, "is_polar": false, "nearest_neighbours_Å": {"Sn–S": 2.56, "Ba–S": 3.13}, "neighbours": {"Ba": "8 S (2 at 3.13, 4 at 3.20 and 2 at 3.21 Å) [1 more S at 4.03 Å]", "Sn": "6 S (2 at 2.56 and 4 at 2.61 Å) [SnS₆ octahedron, angles 84 to 96°]", "S1": "2 Sn at 2.56 Å (143° apart) and 2 Ba at 3.13 Å", "S2": "2 Sn at 2.61 Å (96° apart) and 3 Ba (2 at 3.20 and 1 at 3.21 Å)"}, "shortest_distances_of_other_pairs_Å": {"Ba–Ba": 3.87, "Sn–Sn": 3.87}, "lowest_mixture_of_other_formulas": [{"formula": "BaSn2S5", "space_group": "Pccn", "share_of_atoms": 0.533, "formation_energy_eV_per_atom": -1.047, "structure_is_from": "the Materials Project"}, {"formula": "Ba2SnS4", "space_group": "P2_1/c", "share_of_atoms": 0.467, "formation_energy_eV_per_atom": -1.707, "structure_is_from": "the Materials Project"}], "energy_above_that_mixture_meV_per_atom": 62}, "measured": ["Measured on BaSnS3 (monoclinic): density 4.14 g/cm³ (experimental)."], "structure": {"cell": {"a": 3.867, "b": 12.964, "c": 9.737}, "sites": [["Ba", "4c", 0, 0.2484, 0.25], ["Sn", "4a", 0, 0, 0], ["S", "4c", 0, 0.9379, 0.25], ["S", "8f", 0, 0.368, 0.539]], "relaxed_in": "r²SCAN+rVV10", "before_relaxation": {"source": "a calculated one from the Alexandria database", "space_group": "Cmcm", "cell": {"a": 3.928, "b": 13.227, "c": 9.8}, "sites": [["Ba", "4c", 0, 0.2498, 0.25], ["Sn", "4a", 0, 0, 0], ["S", "4c", 0, 0.9356, 0.25], ["S", "8f", 0, 0.3689, 0.5393]]}}, "notes_on_the_results": {"notes": ["With a gap as narrow as this crystal's, r²SCAN+rVV10 can put the wrong valley lowest, as it does in Ge.", "Through its 8 S, Ba shares faces with 2 Ba, edges with 4 Ba and 6 Sn, and corners with 4 Sn. Through its 6 S, Sn shares edges with 6 Ba and 2 Sn, and corners with 4 Ba and 2 Sn (Sn–S–Sn 143°).", "The crystal lies 80 meV per atom above another structure of this formula, one from the Materials Project in space group Pnma. That structure has a formation energy of −1.373 eV per atom and 24.4 Å³ per atom, and is listed with 20 atoms in its primitive cell. On its own mesh of k-points, that structure's gap is 1.2 eV in r²SCAN+rVV10. The Materials Project or the COD lists a sample in that space group.", "No moments survive from a start with parallel spins.", "The band gap is direct, at Γ.", "In r²SCAN+rVV10, a gap as narrow as this crystal's is often half the real one, or less."], "on_the_method": {"known_error": "On compounds with a large volume per atom in our tests, it missed measured formation enthalpies by 0.06 eV per atom and volumes by 1.7% on average. Its competing phases and elements may have used any of our builds. Put on one zero, their energies agreed within 0.13 meV per atom in nine of ten, but about one magnetic run in fifty ended in another state."}}, "run_times": {"relaxation_and_ground_state": ["The learned potential PET-MAD, first guess at the structure, which DFT may not use (10 atoms): 14 s on 4 vCPUs (AMD EPYC).", "r²SCAN+rVV10 single point, 5 runs (10 atoms): from 9 s (81 k-points) to 36 s (48 k-points, spin-polarised) on 4 vCPUs (Intel Xeon), summing to 1.8 min.", "r²SCAN+rVV10 relaxation (10 atoms, 96 k-points, 6 steps): 6 s on 16 vCPUs (AMD EPYC).", "r²SCAN+rVV10 single point with band energies (10 atoms, 96 k-points, bands at 99 k-points): 14 s on 16 vCPUs (Intel Xeon).", "r²SCAN+rVV10 single point with band energies (10 atoms, 96 k-points, bands at 4 k-points): 30 s on 4 vCPUs (Intel Xeon).", "r²SCAN+rVV10+SOC single point with band energies (10 atoms, 81 k-points, bands at 9 k-points): 9 s on 16 vCPUs (Intel Xeon).", "Together these used 18 vCPU-minutes."]}}